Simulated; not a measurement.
{"formula": "SeS2", "space_group": "C2", "property": "orbital make-up of the electronic states", "method": {"name": "r²SCAN+rVV10, with Löwdin's projections of the states", "program": "our DFT code", "known_error": "In our tests on 61 crystals, our DFT code and VASP agreed within 0.05 eV on a centre and 1 point on a share nine times in ten, but another choice of orbitals often changes a share by 10 to 60% of itself, and typically moves a centre by 0.1 eV, or by 0.3 for an early metal's d and 0.7 for a metal's p."}, "notes": ["Our DFT code projects the states on free atoms' orbitals, made orthogonal by Löwdin's method, and our own script averages over energy, so counts and shares are approximate.", "A shell's centre is the mean energy of the middle 80% of its filled states, over all its element's atoms, and its marks are the means around their 10% and 90% points. Its count includes its share of the bonds, so a formally empty shell has one too.", "Energies are from the valence-band top, and states are counted down to −17 eV. A shell may have gaps between its marks, so its centre is a mean and needn't be a level. Weight in a distant band can pull a mark far out, and the centre too.", "The shares of the highest filled and the lowest empty state are means over any states that are degenerate with them. Those within 0.3 eV can differ, since a flatter band nearby can outweigh that state.", "The rest of the states lies in shells that aren't named, such as most elements' outer s, or in no orbital, as between the atoms.", "These states are calculated without spin–orbit coupling, which would split Se 4p.", "The remaining notes are on the crystal's structure and ground state.", "Another structure of this formula, one from Alexandria in space group P1, lies 19 meV per atom below the crystal.", "The gap in r²SCAN+rVV10 is typically 20 to 30% too narrow, by our tests."], "structure": {"cell": {"a": 5.325, "b": 7.829, "c": 4.545, "beta": 121.3}, "sites": [["Se", "2a", 0, 0, 0], ["S", "4c", 0.1609, 0.8219, 0.4402]], "relaxed_in": "r²SCAN+rVV10", "starting_structure": "a calculated one from the Alexandria database"}, "values": {"filled_shells": {"Se 4p": {"electrons_per_atom": 4.0, "centre_eV": -3.0, "lower_mark_eV": -8.4, "upper_mark_eV": -0.5}, "S 3p": {"electrons_per_atom": 4.1, "centre_eV": -3.47, "lower_mark_eV": -8.9, "upper_mark_eV": -0.7}}, "shares_within_0.3_eV_of_the_valence_band_top_percent": {"S 3p": 56, "Se 4p": 41, "the rest": 3}, "shares_within_0.3_eV_of_the_conduction_band_bottom_percent": {"S 3p": 41, "Se 4p": 40, "the rest": 19}, "shares_of_the_highest_filled_state_percent": {"S 3p": 53, "Se 4p": 44, "the rest": 3}, "shares_of_the_lowest_empty_state_percent": {"Se 4p": 43, "S 3p": 36, "the rest": 21}}, "ground_state": {"method": "r²SCAN+rVV10", "program": "our DFT code", "energy_above_hull_meV_per_atom": 65, "magnetic_order": "none"}, "run_times": {"this_property": ["Our DFT code, r²SCAN+rVV10 single point with density of states (3 atoms, 7×7×7 k-mesh, 14×14×14 k-mesh for the density of states): 15 s on 16 vCPUs (AMD EPYC)."]}}